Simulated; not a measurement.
{"formula": "Cs2Y2PaSe6", "space_group": "C2/m", "property": "Bader charges", "method": {"name": "r²SCAN+rVV10, with Bader's analysis of the density", "program": "our DFT code", "known_error": "In our tests on over 100 crystals, our DFT code's and VASP's mean charges of an element differed by 0.01 e in the median, and by about 0.3 e at most, in perchlorates, where our DFT code's match a calculation with all the electrons."}, "notes": ["A Bader charge is not an oxidation state: in a salt it's usually smaller, and in an alloy it also counts how the atoms share the space.", "Our own script averages the atoms' charges, and gives any maximum of the density on a bond between two like atoms of a non-metal or metalloid to those atoms.", "The values leave out spin–orbit coupling.", "The remaining notes are on the crystal's structure and ground state.", "Few compounds of Pa have been made, so a missing competing phase is likelier than usual.", "A partly filled 5f shell has several states in r²SCAN, and a calculation can end in one that is up to 0.1 eV per atom above the lowest, with another gap and another ranking of the magnetic orders.", "r²SCAN puts the filled 5f levels of protactinium too high and the empty ones too low, so the real gap may be much wider than r²SCAN's.", "With spin–orbit coupling a gap in r²SCAN+rVV10 is usually too narrow, so it needn't be nearer the real one than the gap without.", "r²SCAN+rVV10 can choose the wrong magnetic order, or give one to a crystal that really has none."], "caution": "The crystal's structure or ground state is in some doubt; see the notes after the results.", "structure": {"cell": {"a": 7.223, "b": 12.523, "c": 8.823, "beta": 106}, "sites": [["Cs", "4g", 0, 0.1676, 0], ["Y", "4h", 0, 0.3334, 0.5], ["Pa", "2c", 0, 0, 0.5], ["Se", "4i", 0.2709, 0, 0.3152], ["Se", "8j", 0.2285, 0.166, 0.6848]], "relaxed_in": "r²SCAN+rVV10", "starting_structure": "a calculated one from the Alexandria database"}, "values": {"mean_charges_e": {"Cs": 0.81, "Y": 1.97, "Pa": 2.12, "Se": -1.28}, "mean_basin_volumes_Å3": {"Cs": 38.6, "Y": 15.3, "Pa": 21.4, "Se": 39.0}}, "ground_state": {"method": "r²SCAN+rVV10", "program": "our DFT code", "energy_above_hull_meV_per_atom": 0, "magnetic_order": "ferromagnetic", "kind_of_order_is_decided_in_this_method": false}, "notes_on_the_results": {"notes": ["The basins leave out 5% of the cell, where the density is under 0.001 electrons per bohr³.", "The remaining notes are on the crystal's structure and ground state.", "The ground state's moments on protactinium are the spins alone, without the orbital moments that spin–orbit coupling brings. The real moments on protactinium, and their order, may be quite different, or they may vanish.", "The magnetic order is undecided, since the lowest states are too close to rank with confidence. The spins lie 7.2 Å or more apart and hardly couple, so they would be paramagnetic at all but the lowest temperatures."]}, "run_times": {"this_property": ["Our DFT code, r²SCAN+rVV10 single point with Bader charges (11 atoms, 100 k-points, spin-polarised): 59 s on 16 vCPUs (Intel Xeon)."]}}